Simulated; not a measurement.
{"formula": "Rb2NpO2Br4", "space_group": "C2/m", "property": "lattice thermal conductivity", "of": {"temperature_K": 300}, "method": {"name": "harmonic phonons by finite displacements in r²SCAN+rVV10", "program": "Our DFT code for the forces and phonopy 4.13 for the interpolation, with our own scripts for the force constants and sums", "known_error": "In our tests of r²SCAN, 11 of 136 crystals with a measured structure had an imaginary mode, and in 7 crystals whose lowest mode was at 20i to 73i cm⁻¹, VASP's lay within 9 cm⁻¹ of it."}, "notes": ["Its magnetic state has less symmetry than its space group, as has any distortion that comes with it, which can split modes, and where it makes two kinds of one named point, the softer is listed.", "Wavevectors q are in the reciprocal axes of the conventional cell.", "The vibrations are calculated without spin–orbit coupling, which can shift them with such heavy atoms.", "We haven't tested the vibrations of any compound of Np, Pu, Am or Cm against measurement.", "The remaining notes are on the crystal's structure and ground state.", "A partly filled 5f shell has several states in r²SCAN, and a calculation can end in one that is up to 0.1 eV per atom above the lowest, with another gap and another ranking of the magnetic orders.", "The ground state's moments on neptunium are the spins alone, without the orbital moments that spin–orbit coupling brings. The real moments on neptunium, and their order, may be quite different, or they may vanish.", "r²SCAN puts the filled 5f levels of neptunium too high and the empty ones too low, so the real gap may be much wider than r²SCAN's, as it was by 1.5 to 2 eV in our tests of three dioxides.", "With spin–orbit coupling a gap in r²SCAN+rVV10 is usually too narrow, so it needn't be nearer the real one than the gap without.", "r²SCAN+rVV10 can choose the wrong magnetic order, or give one to a crystal that really has none."], "structure": {"cell": {"a": 11.843, "b": 7.783, "c": 5.893, "beta": 97.5}, "sites": [["Rb", "4i", 0.3465, 0, 0.2091], ["Np", "2a", 0, 0, 0], ["O", "4i", 0.1186, 0, 0.8498], ["Br", "8j", 0.1102, 0.2582, 0.2782]], "relaxed_in": "r²SCAN+rVV10", "starting_structure": "a calculated one, made by putting other elements into a structure from the Materials Project or the Crystallography Open Database and relaxing it with the learned potential PET-OMat"}, "values": {"conductivity_W_per_m_K": null}, "ground_state": {"method": "r²SCAN+rVV10", "program": "our DFT code", "energy_above_hull_meV_per_atom": 9, "magnetic_order": "antiferromagnetic"}, "notes_on_the_results": {"notes": ["No conductivity was calculated, since the Boltzmann equation needs every phonon to be real.", "There are imaginary modes at 1 of the 9 wavevectors that were calculated. The lowest calculated mode is 9i cm⁻¹ at q = (0, 0, 1/6). It has 47% of its kinetic energy on Br, 29% on Rb and 18% on Np. So the crystal would probably distort at 0 K, unless zero-point motion prevents it. Heat can make such a structure stable, which harmonic phonons can't show.", "The remaining notes are on the crystal's structure and ground state.", "The crystal lies 9 meV per atom above another structure of this formula, one built by analogy with a form of Cs₂UO₂Br₄, in space group P2_1/c."]}, "run_times": {"this_property": ["Our DFT code, r²SCAN+rVV10 single point, 151 runs (spin-polarised): from 2.1 min (18 atoms, 48 k-points) to 54 min (108 atoms, 12 k-points) on 16 vCPUs, summing to 21 h.", "Our DFT code, PBEsol+U single point, 4 runs (18 atoms, spin-polarised): from 16 s (12 k-points, light settings) to 27 s (18 k-points) on 4 vCPUs (Intel Xeon), summing to 93 s.", "Our DFT code, PBEsol+U single point (18 atoms, 80 k-points, spin-polarised): 40 s on 16 vCPUs (AMD EPYC).", "Our DFT code, PBEsol+U search for the lowest filling of the orbitals, 2 runs (18 atoms, spin-polarised, light settings): 18 s (8 k-points) and 47 s (6 k-points) on 4 vCPUs (Intel Xeon).", "Our DFT code, PBEsol+U relaxation, 2 runs (18 atoms, 18 k-points, spin-polarised): 20 s (2 steps) and 70 s (11 steps) on 16 vCPUs (AMD EPYC).", "Our DFT code, PBEsol+U single point with band energies, 3 runs (18 atoms, 80 k-points, spin-polarised): from 17 s (bands at 30 k-points) to 31 s (bands at 93 k-points) on 16 vCPUs (AMD EPYC), summing to 68 s.", "Our DFT code, PBEsol+U DFPT permittivity and Born charges with their ground state (18 atoms, 36 k-points, 4×4×4 k-mesh for the field's response in a reduced basis, spin-polarised): 3.4 min on 16 vCPUs (AMD EPYC).", "phonopy, phonon spectrum and thermal properties from given force constants (9 atoms): 3 s on 4 vCPUs (AMD EPYC).", "phonopy, phonon density of states from given force constants (9 atoms): 2 s on 4 vCPUs (AMD EPYC).", "Together these used 345 vCPU-hours."]}}